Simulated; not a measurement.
{"material": "amorphous ZrSiO₄", "defect": "Nb in place of Zr", "method": "These results are calculated by density functional theory, in the hybrid HSE06 unless a key names another functional. The film is modelled by 6 periodic cells, with no surface, which were chosen from 8 for a low energy, a wide gap and few dangling bonds. First the learned potential PET-MAD-S 1.6 quenched them from the melt at about 70 K/ps, with springs to keep hot anions from pairing. r²SCAN then aged each by keeping whichever of over 100 local disturbances lowered it, and r²SCAN+rVV10 relaxed it to zero stress. Plain r²SCAN then relaxed its atoms once more. Each site is a random Zr atom of a cell. The film only relaxes about the defect, and isn't melted or annealed with it, so an impurity that was there during growth may be bonded otherwise. Our plane-wave PAW DFT code relaxed each charge at fixed volume and spin, first in r²SCAN (500 eV) from distorted starts and from the neighbouring charges' structures, and then in HSE06 (450 eV) from the best of those, at Γ. Spin–orbit coupling and zero-point motion are left out. Charged cells have Kumagai and Oba's correction, and vertical levels that of Gake et al., both in our own code, with the film's dielectric constants from perturbation theory in r²SCAN, at Γ in one to three of its cells.", "known_error": "In our tests, mostly on vacancies, H and main-group guests in oxides and nitrides, a site's thermodynamic level in HSE06 moved by 0.05 eV in VASP at the same structures (root mean square), by 0.2 in a cell four times as large, and by 0.2 with 60% more starts, which moved a mean of six sites by 0.1. Most hardly moved, and a few by 1 eV or more. Those starts moved HSE06's vertical levels by 0.4 eV, and formation energies in both HSE06 and r²SCAN by 0.2, apart from two sites in Si₃N₄. Where we compared them, HSE06's gaps of such cells lay from about 1.5 eV under measured ones (SiO₂ and AlN) to about 1 over (Nb₂O₅), so whether a level near an edge is in a real film's gap isn't settled.", "check_against_measurements": "In HSE06, eleven vertical levels in amorphous oxides were 0.9 eV from measured absorption, photoemission and detrapping energies (root mean square), which misses our bar of 0.6, though an absorption also has the attraction that these leave out. The error in a change was 1.2 eV, against 2.1 for predicting none. HSE06's thermodynamic levels in two silicate glasses failed against redox potentials in melts: under 80% of pairs were in order, and changes were worse than predicting none. A melt compensates each charge and these cells don't, and the errors follow the defect's charge, by about 1 eV for each unit.", "definitions": "A level is the Fermi level at which two relaxed charges are equal in energy, whatever barrier lies between them. A vertical level keeps the atoms of its first charge, and has no attraction between electron and hole. Each method's edges are its own highest filled and lowest empty levels of the same cell with nothing added. They can be tail states, and they and the film's own traps can lie on the miscoordinated atoms that a fast quench leaves. U is the level at which a charge gains an electron less that at which it loses one. It is given only at sites where every carrier is on or beside the defect, and the spin on the Nb changes in both steps with no bond between anions made or broken, so its mean needn't be the difference of the mean levels. A carrier counts as spread if under about half of it lies in a sphere of 15 atoms' volume. So small a cell can't hold a shallow, hydrogen-like state. A state with no unpaired electron is spin-restricted. Each method has its own state of each charge, which is the lowest that it found, except that one with a spread carrier has to be 0.7 eV lower to count, and one with a carrier trapped elsewhere 0.5 eV. Charges that weren't tried can be lower, as the film itself can trap further carriers. A bond is any contact within 0.45 Å of the covalent radii's sum that no third atom bridges at over 80°. Formation energies have the Fermi level at the method's own valence edge, and exchange atoms with bcc Nb and ω-Zr. They leave out what the glass itself gained, where undoing the defect shows a gain. If the Nb held all the change, its formal valence would be the charge plus 4. An atom's spin or share is that in its Voronoi cell.", "charges_tried": ["+1", "0", "−1"], "site": "4 of 6", "place_angstrom": [10.11, 4.05, 6.37], "bonds_of_the_Zr_that_was_there_in_r2scan": "O at 1.98, O at 2.03, O at 2.09, O at 2.11, O at 2.23, O at 2.51, O at 2.55 Å", "the_host_cells_atoms_by_number_of_bonds_in_r2scan": {"O": {"2": 33, "3": 35, "4": 4}, "Si": {"4": 17, "5": 1}, "Zr": {"6": 12, "7": 6}}, "structure_before_relaxing_made_from_the_r2scan_host": {"lattice_angstrom": [[10.846, 0.21, 0.172], [0.213, 11.21, -0.001], [0.174, 0.002, 11.579]], "positions_angstrom": {"O1": [8.57, 2.97, 5.72], "O2": [5.64, 5.41, 5.76], "O3": [2.3, 5.78, 4.35], "O4": [2.47, 7.05, 11.01], "O5": [10.62, 5.9, 10.34], "O6": [0.46, 8.0, 5.78], "O7": [3.17, 10.49, 6.96], "O8": [10.67, 8.79, 9.89], "O9": [7.76, 0.84, 7.7], "O10": [6.37, 3.26, 7.26], "O11": [8.54, 9.72, 11.1], "O12": [6.51, 10.5, 3.13], "O13": [4.88, 1.15, 6.89], "O14": [5.99, 8.44, 1.15], "O15": [8.59, 6.03, 6.88], "O16": [7.96, 0.76, 4.34], "O17": [9.35, 3.87, 8.25], "O18": [7.89, 5.31, 4.38], "O19": [8.63, 9.18, 2.43], "O20": [5.11, 4.96, 3.17], "O21": [10.16, 7.31, 1.25], "O22": [7.58, 3.14, 3.2], "O23": [6.12, 10.3, 8.49], "O24": [3.49, 7.21, 6.15], "O25": [8.72, 9.7, 8.37], "O26": [3.63, 1.15, 0.22], "O27": [5.93, 10.76, 11.04], "O28": [5.2, 2.65, 4.39], "O29": [7.35, 4.81, 9.73], "O30": [5.32, 3.8, 11.09], "O31": [1.43, 4.14, 6.66], "O32": [4.11, 11.25, 4.72], "O33": [5.93, 7.72, 7.25], "O34": [2.47, 8.64, 8.59], "O35": [10.5, 1.64, 6.96], "O36": [5.76, 6.27, 11.53], "O37": [3.07, 11.15, 2.49], "O38": [9.95, 3.52, 11.6], "O39": [9.89, 1.64, 9.59], "O40": [2.86, 3.35, 3.25], "O41": [3.73, 10.82, 9.44], "O42": [1.37, 2.34, 8.55], "O43": [0.93, -0.23, 8.57], "O44": [7.2, 9.99, 6.17], "O45": [10.65, 5.83, 5.38], "O46": [9.45, 0.94, 0.59], "O47": [3.59, 8.78, 3.79], "O48": [9.92, 4.56, 2.79], "O49": [2.41, 6.13, 8.23], "O50": [8.32, 7.53, 9.67], "O51": [2.47, 1.77, 6.2], "O52": [6.78, 0.91, 1.2], "O53": [3.73, 3.32, 7.87], "O54": [5.7, 1.97, 9.26], "O55": [10.0, 10.4, 5.1], "O56": [10.48, 0.89, 3.0], "O57": [1.19, 0.58, 0.6], "O58": [5.08, 2.56, 1.94], "O59": [4.05, 6.93, 2.04], "O60": [4.88, 8.51, 9.91], "O61": [4.96, 5.71, 9.15], "O62": [3.18, 9.71, 0.42], "O63": [10.66, 6.79, 7.75], "O64": [10.86, 9.95, 1.33], "O65": [8.8, 7.97, 5.36], "O66": [7.84, 5.43, 1.69], "O67": [6.12, 7.45, 3.95], "O68": [1.23, 4.86, 1.47], "O69": [7.8, 2.2, 10.7], "O70": [1.63, 10.22, 4.55], "O71": [11.0, 8.53, 3.45], "O72": [11.0, 3.1, 4.73], "Si73": [10.66, 0.35, 1.49], "Si74": [2.9, 11.24, 0.87], "Si75": [9.88, 7.08, 6.23], "Si76": [3.12, 10.29, 3.84], "Si77": [0.23, 1.2, 8.3], "Si78": [0.4, 9.18, 4.62], "Si79": [2.58, 10.24, 8.44], "Si80": [9.07, 8.97, 9.78], "Si81": [10.16, 8.69, 2.05], "Si82": [5.18, 10.12, 9.76], "Si83": [7.49, 10.5, 7.68], "Si84": [3.55, 0.56, 6.19], "Si85": [9.39, 2.11, 11.12], "Si86": [8.33, 4.58, 2.99], "Si87": [2.26, 2.92, 7.33], "Si88": [5.08, 2.43, 7.86], "Si89": [4.44, 3.47, 3.1], "Si90": [5.85, 5.13, 10.37], "Zr91": [9.0, 5.82, 9.06], "Zr92": [6.68, 3.81, 5.23], "Zr93": [5.59, 1.87, 11.45], "Zr94": [1.73, 6.25, 6.35], "Zr95": [6.93, 6.95, 5.8], "Zr96": [4.05, 6.89, 4.14], "Zr97": [7.11, 10.05, 0.98], "Zr98": [1.15, 4.36, 3.39], "Zr99": [10.35, 5.33, 0.81], "Zr100": [8.01, 9.9, 4.4], "Zr101": [7.82, 2.53, 8.68], "Zr102": [4.26, 7.27, 8.21], "Zr103": [1.16, 7.15, 9.56], "Zr104": [3.88, 7.88, 0.24], "Zr105": [9.87, 1.35, 4.86], "Zr106": [6.4, 1.32, 3.09], "Zr107": [6.13, 6.57, 1.91], "Nb108": [10.11, 4.05, 6.37]}}, "gap_in_hse06_ev": 5.34, "gap_in_r2scan_ev": 4.04, "levels": [{"charges": "+1/0", "above_valence_edge_in_hse06_ev": 3.12, "below_conduction_edge_in_hse06_ev": 2.22, "above_valence_edge_in_r2scan_ev": 2.73}, {"charges": "0/−1", "above_valence_edge_in_hse06_ev": 4.11, "below_conduction_edge_in_hse06_ev": 1.23, "above_valence_edge_in_r2scan_ev": 3.33}], "vertical_levels": [{"from_charge": "+1", "to_charge": "0", "above_valence_edge_in_hse06_ev": 4.55, "below_conduction_edge_in_hse06_ev": 0.79}, {"from_charge": "0", "to_charge": "+1", "above_valence_edge_in_hse06_ev": 1.88, "below_conduction_edge_in_hse06_ev": 3.46}, {"from_charge": "0", "to_charge": "−1", "above_valence_edge_in_hse06_ev": 5.25, "below_conduction_edge_in_hse06_ev": 0.08}, {"from_charge": "−1", "to_charge": "0", "above_valence_edge_in_hse06_ev": 2.98, "below_conduction_edge_in_hse06_ev": 2.36}], "u_by_charge_in_hse06_ev": {"0": 0.99}, "states_in_hse06": [{"charge": "+1", "unpaired_electrons": 0, "lowest_of_the_charges_tried_at_fermi_levels": "below 3.12 eV", "formation_energy_in_r2scan_ev": 0.25, "correction_included_in_hse06_ev": 0.11, "bonds_of_the_added_Nb": "O at 1.86, O at 1.88, O at 1.89, O at 2.07, O at 2.13, O at 2.17 Å", "unpaired_electrons_tried_in_either_method": [0], "starts": {"HSE06": 1, "r²SCAN": 9}, "largest_force_ev_per_angstrom": 0.02, "relaxed_positions_of_atoms_that_moved_over_0.15_angstrom": {"O1": [8.28, 2.86, 5.69], "O2": [5.84, 5.48, 6.0], "O3": [2.25, 5.95, 4.21], "O4": [2.63, 7.05, 11.03], "O7": [2.9, 10.51, 6.97], "O10": [6.19, 3.14, 7.19], "O11": [8.51, 9.73, 10.91], "O12": [6.69, 10.51, 2.93], "O13": [4.75, 0.97, 7.0], "O14": [6.02, 8.7, 0.98], "O17": [9.28, 3.89, 7.87], "O18": [8.09, 5.09, 4.59], "O19": [8.31, 8.48, 2.55], "O20": [4.86, 4.67, 3.75], "O21": [10.13, 7.39, 1.03], "O22": [7.38, 3.19, 3.19], "O24": [3.61, 7.1, 6.14], "O25": [8.78, 9.66, 8.24], "O26": [3.46, 1.13, 0.2], "O27": [5.93, 10.9, 10.99], "O28": [5.07, 2.33, 4.45], "O30": [5.47, 3.89, 11.19], "O31": [1.83, 4.26, 6.27], "O32": [4.16, 10.96, 4.82], "O33": [5.93, 7.82, 7.38], "O35": [10.39, 1.08, 6.89], "O36": [6.21, 6.38, 11.58], "O37": [3.33, 11.12, 2.51], "O38": [9.84, 3.69, 11.45], "O39": [9.83, 1.79, 9.46], "O40": [2.62, 3.23, 3.36], "O42": [1.11, 2.46, 8.1], "O43": [0.97, -0.11, 8.82], "O46": [9.56, 1.16, 0.54], "O47": [3.64, 8.63, 3.63], "O48": [9.92, 4.3, 2.79], "O50": [8.46, 7.47, 9.54], "O51": [2.49, 1.72, 5.98], "O52": [6.72, 1.08, 1.15], "O53": [3.6, 3.17, 7.89], "O55": [10.0, 10.33, 4.84], "O56": [10.44, 1.14, 3.07], "O57": [1.11, 0.05, 0.84], "O58": [4.88, 2.51, 2.02], "O59": [4.55, 6.79, 2.04], "O61": [5.04, 5.79, 9.33], "O62": [3.32, 9.6, 0.46], "O64": [9.92, 10.17, 1.68], "O66": [7.99, 5.54, 1.88], "O67": [6.23, 7.41, 4.06], "O68": [1.12, 5.0, 1.63], "O70": [1.67, 10.1, 4.32], "O71": [10.96, 8.44, 3.28], "O72": [10.71, 3.27, 5.1], "Si73": [10.49, 0.41, 1.63], "Si74": [2.93, 11.11, 0.93], "Si76": [3.21, 10.15, 3.78], "Si77": [0.16, 1.14, 8.18], "Si78": [0.41, 9.11, 4.44], "Si81": [9.89, 8.57, 2.06], "Si85": [9.36, 2.24, 11.01], "Si87": [2.23, 2.92, 7.05], "Si88": [4.95, 2.31, 7.88], "Si89": [4.21, 3.24, 3.29], "Si90": [6.05, 5.21, 10.46], "Zr91": [9.18, 5.77, 9.05], "Zr92": [6.34, 3.82, 5.2], "Zr93": [5.43, 1.95, 11.48], "Zr95": [6.95, 7.1, 5.97], "Zr96": [4.12, 6.77, 4.09], "Zr97": [7.17, 10.27, 0.78], "Zr98": [1.08, 4.44, 3.53], "Zr104": [4.08, 7.81, 0.25], "Zr105": [9.77, 1.3, 4.97], "Zr107": [6.57, 7.07, 1.95], "Nb108": [9.43, 4.28, 6.03]}}, {"charge": "0", "unpaired_electrons": 1, "carriers": "on or beside the defect", "lowest_of_the_charges_tried_at_fermi_levels": "above 3.12 eV and below 4.11 eV", "formation_energy_in_r2scan_ev": 2.98, "bonds_of_the_added_Nb": "O at 1.93, O at 1.99, O at 2.02, O at 2.09, O at 2.15, O at 2.24 Å", "atoms_with_most_spin": [{"atom": "Nb108", "spin": 0.76}], "other_minima": [{"uncorrected_energy_over_this_in_hse06_ev": 0.22, "unpaired_electrons": 1}], "unpaired_electrons_tried_in_either_method": [1], "starts": {"HSE06": 2, "r²SCAN": 11}, "largest_force_ev_per_angstrom": 0.016, "relaxed_positions_of_atoms_that_moved_over_0.15_angstrom": {"O2": [5.77, 5.29, 5.89], "O3": [2.12, 5.78, 4.27], "O15": [8.4, 6.38, 7.09], "O17": [9.35, 3.94, 8.09], "O24": [3.39, 7.1, 6.08], "O33": [5.74, 7.81, 7.11], "O45": [10.49, 5.74, 5.63], "O50": [8.34, 7.51, 9.86], "O67": [5.96, 7.37, 3.93], "Si75": [9.75, 7.1, 6.32], "Zr96": [3.89, 6.9, 4.04], "Nb108": [10.33, 3.81, 6.43]}}, {"charge": "−1", "unpaired_electrons": 2, "carriers": "on or beside the defect", "lowest_of_the_charges_tried_at_fermi_levels": "above 4.11 eV", "formation_energy_in_r2scan_ev": 6.3, "correction_included_in_hse06_ev": 0.15, "bonds_of_the_added_Nb": "O at 2.03, O at 2.07, O at 2.09, O at 2.18, O at 2.21, O at 2.27 Å", "atoms_with_most_spin": [{"atom": "Nb108", "spin": 1.44}], "other_minima": [{"uncorrected_energy_over_this_in_hse06_ev": 0.2, "unpaired_electrons": 0}], "unpaired_electrons_tried_in_either_method": [0, 2], "starts": {"HSE06": 2, "r²SCAN": 16}, "largest_force_ev_per_angstrom": 0.009, "relaxed_positions_of_atoms_that_moved_over_0.15_angstrom": {"O2": [5.79, 5.3, 5.9], "O3": [2.14, 5.8, 4.27], "O15": [8.41, 6.38, 7.06], "O24": [3.4, 7.11, 6.08], "O31": [1.58, 4.14, 6.6], "O33": [5.74, 7.81, 7.11], "O45": [10.54, 5.78, 5.57], "O50": [8.33, 7.49, 9.84], "O67": [5.95, 7.38, 3.93], "O72": [11.1, 3.04, 4.6], "Zr92": [6.83, 3.76, 5.26], "Zr96": [3.89, 6.91, 4.05], "Nb108": [10.36, 3.75, 6.43]}}]}